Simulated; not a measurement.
{"formula": "ZrTa2B6", "space_group": "P6/mmm", "property": "plasma frequency and Fermi velocity", "method": {"name": "r²SCAN", "program": "The DFT code and BoltzTraP2 26.3.1", "known_error": "In our tests on 28 metals, its plasma frequencies missed the measured ones by 13% in the median and were mostly too high, most of all in the magnets Fe and FeSn, at 1.7 and 2.6 times the measured."}, "notes": ["BoltzTraP2 interpolated the bands from 8463 irreducible k-points. The sums over the Fermi surface are at 300 K, without spin–orbit coupling. The plasma frequency is Drude's, unscreened. All electrons are taken to have one mean free path λ, which isn't calculated. Correlations that make electrons heavier are left out."], "values": {"plasma_frequency_eV": 7.66, "rms_fermi_velocity_1e5_m_per_s": 9.34, "resistivity_times_mean_free_path_1e-16_ohm_m2": 8.03, "lowest_plasma_frequency_eV": 7.58, "highest_plasma_frequency_eV": 7.82, "resistivity_times_mean_free_path_along_best_axis_1e-16_ohm_m2": 7.61, "resistivity_times_mean_free_path_along_worst_axis_1e-16_ohm_m2": 8.25}, "structure": {"cell": {"a": 5.395, "c": 3.376}, "sites": [["Zr", "1a", 0, 0, 0], ["Ta", "2c", "1/3", "2/3", 0], ["B", "6k", 0.3361, 0, 0.5]], "relaxed_in": "r²SCAN", "starting_structure": "a calculated one from the Alexandria database"}, "ground_state": {"method": "r²SCAN", "program": "dft", "energy_above_hull_meV_per_atom": 38, "magnetic_order": "none"}, "notes_on_the_results": {"notes": ["The plasma frequency is 7.58 eV in the ab plane and 7.82 along c, with a root mean square of 7.66. On their own k-mesh, these sums have 0.24 states per eV and atom at the Fermi level.", "The resistivity times λ is 8.25 × 10⁻¹⁶ Ω m² in the ab plane and 7.61 along c, with a harmonic mean of 8.03."]}, "run_times": {"this_property": ["r²SCAN single point with band energies, 2 runs (9 atoms, 768 k-points): 8 s (bands at 96 k-points) and 11 s (bands at 190 k-points) on 4 vCPUs (AMD EPYC).", "r²SCAN single point with band energies, 12 runs (9 atoms, 768 k-points): from 6 s (bands at 320 k-points) to 16 s (bands at 2,821 k-points) on 16 vCPUs (AMD EPYC), summing to 2.0 min.", "BoltzTraP2, band interpolation and Boltzmann transport, 4 runs (9 atoms, 4 bands): from 10 s (96 irreducible k-points) to 23 s (1,220 irreducible k-points) on 4 vCPUs (AMD EPYC), summing to 55 s.", "BoltzTraP2, band interpolation and Boltzmann transport, 2 runs (9 atoms, 4 bands): 77 s (3,192 irreducible k-points) and 9.8 min (8,463 irreducible k-points) on 32 vCPUs (AMD EPYC).", "Together these used 6.5 vCPU-hours."]}}